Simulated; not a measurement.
{"formula": "Li2VF6", "space_group": "P4_2/mnm", "property": "band gap", "method": {"name": "HSE06, without phonons or spin–orbit coupling", "program": "dft", "known_error": "In our tests on 44 magnetic insulators of 3d metals, HSE06 missed the measured gap, mostly an edge of absorption, by 0.7 eV on average, and was usually too wide."}, "notes": ["The least direct gap is taken within one spin.", "Excitations within a partly filled d shell can absorb light far below this gap.", "The remaining notes are on the crystal's structure and ground state.", "r²SCAN+U can choose the wrong magnetic order, or give one to a crystal that really has none.", "A U can give moments to a compound with one d electron that really has none, as it does the metal SrVO₃, and VO₂, whose ions really pair."], "caution": "The crystal's structure or ground state is in some doubt; see the notes after the results.", "structure": {"cell": {"a": 4.566, "c": 8.921}, "sites": [["Li", "4e", 0, 0, 0.3321], ["V", "2a", 0, 0, 0], ["F", "4f", 0.2809, 0.2809, 0], ["F", "8j", 0.305, 0.305, 0.3453]], "relaxed_in": "r²SCAN+U (U = 1 eV on V)", "starting_structure": "a calculated one from the Materials Project"}, "values": {"band_gap_eV": 3.45, "gap_type": "indirect", "valence_top_at": "Γ", "conduction_bottom_at": "M", "least_direct_gap_eV": 3.48, "least_direct_gap_at": "A", "sizes_of_the_largest_moments_within_atomic_spheres_μB": {"V": 0.78}}, "ground_state": {"method": "r²SCAN+U", "program": "dft", "energy_above_hull_meV_per_atom": 0, "band_gap_eV": 1.47, "magnetic_order": "ferromagnetic", "kind_of_order_is_decided_in_this_method": false}, "notes_on_the_results": {"notes": ["Both edges belong to the majority spin.", "The remaining notes are on the crystal's structure and ground state.", "The magnetic order is undecided, since the lowest states are too close to rank with confidence."]}, "run_times": {"this_property": ["HSE06 single point with band energies (18 atoms, 75 k-points, bands at 5 k-points, spin-polarised): 29 s on 16 vCPUs (AMD EPYC 9R45)."]}}